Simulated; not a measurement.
{"formula": "C8H9FN6O", "space_group": "P-1", "property": "band gap", "method": {"name": "HSE06, without phonons or spin–orbit coupling, but for the values that name the coupling", "program": "dft", "known_error": "In our tests on crystals of molecules or rare-gas atoms, HSE06's gap was 2 to 4.6 eV narrower than our G₀W₀'s and 3.8 narrower than one measured band gap, though 0.3 above one edge of absorption."}, "notes": ["HSE06's band edges were sought on its k-mesh, at points where the ground state's bands lie at or near their edges, and where its own levels pointed to a narrower gap. So a place that symmetry doesn't fix is usually taken from those bands, and is only rough.", "Coordinates of k are in the reciprocal axes of the conventional cell."], "caution": "The crystal's structure or ground state is in some doubt; see the notes after the results.", "values": {"band_gap_eV": 4.01, "gap_type": "indirect", "valence_top_at": "zone-boundary point k = (0, 0.5, 0)", "conduction_bottom_at": "Γ", "least_direct_gap_eV": 4.16, "least_direct_gap_at": "near k = (0, 0.15, 0.08)", "band_gap_with_spin_orbit_eV": 4.01}, "structure": {"cell": {"a": 6.359, "b": 7.028, "c": 11.344, "alpha": 112.03, "beta": 103.77, "gamma": 94.97}, "sites": [["C", "2i", 0.0392, 0.2837, 0.1968], ["C", "2i", 0.0357, 0.7905, 0.3062], ["C", "2i", 0.0996, 0.3115, 0.3252], ["C", "2i", 0.182, 0.8101, 0.8835], ["C", "2i", 0.2569, 0.28, 0.8749], ["C", "2i", 0.3075, 0.3339, 0.6908], ["C", "2i", 0.2757, 0.8131, 0.6967], ["C", "2i", 0.4017, 0.3399, 0.8155], ["H", "2i", 0.0096, 0.7292, 0.5253], ["H", "2i", 0.1282, 0.8322, 0.0599], ["H", "2i", 0.269, 0.3679, 0.3879], ["H", "2i", 0.318, 0.2803, 0.9726], ["H", "2i", 0.3062, 0.8686, 0.465], ["H", "2i", 0.3504, 0.9354, 0.337], ["H", "2i", 0.4078, 0.3811, 0.6373], ["H", "2i", 0.3903, 0.9555, 0.0715], ["H", "2i", 0.4226, 0.6145, 0.137], ["O", "2i", 0.4122, 0.8459, 0.6398], ["N", "2i", 0.0395, 0.2179, 0.8178], ["N", "2i", 0.0924, 0.2691, 0.6292], ["N", "2i", 0.0566, 0.7365, 0.6225], ["N", "2i", 0.2394, 0.8603, 0.0136], ["N", "2i", 0.2515, 0.8604, 0.3709], ["N", "2i", 0.3334, 0.8517, 0.8274], ["F", "2i", 0.1879, 0.3336, 0.141]], "relaxed_in": "r²SCAN+rVV10", "starting_structure": "a measured one from the Crystallography Open Database"}, "ground_state": {"method": "r²SCAN+rVV10", "program": "dft", "energy_above_hull_meV_per_atom": 184, "band_gap_eV": 3.16, "magnetic_order": "none"}, "notes_on_the_results": {"notes": ["Spin–orbit coupling doesn't change the gap in r²SCAN on this structure, and so is taken not to change HSE06's.", "The remaining notes are on the crystal's structure and ground state.", "The crystal's relaxation moved far from the starting structure.", "Its volume ends 9% smaller than in the measured structure from which it began. The calculation leaves out thermal and zero-point expansion."]}, "run_times": {"this_property": ["HSE06 single point with band energies (50 atoms, 12 k-points, bands at 5 k-points): 17 s on 16 vCPUs (AMD EPYC).", "r²SCAN single point, 2 runs (50 atoms): 6 s (24 k-points) and 12 s (96 k-points) on 16 vCPUs (AMD EPYC).", "r²SCAN single point with band energies, 3 runs (50 atoms, 24 k-points): from 14 s (bands at 44 k-points) to 43 s (bands at 108 k-points) on 16 vCPUs (Intel Xeon), summing to 72 s.", "r²SCAN+SOC single point with band energies (50 atoms, 24 k-points, with a search for the band edges over many further k-points): 29 s on 16 vCPUs (AMD EPYC).", "Together these used 36 vCPU-minutes.", "Of these, the runs added for a study of the band edges with spin–orbit coupling (methods run: r²SCAN, r²SCAN+SOC) used 32 vCPU-minutes.", "A calculation may also rest on runs that weren't added for it."]}}